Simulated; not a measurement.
{"formula": "K2SeS5", "space_group": "P1", "property": "relaxed structure and formation energy", "method": {"name": "r²SCAN+rVV10", "program": "dft"}, "notes": ["The hull is built from a list of measured and predicted phases of these elements, in the same method. Most of those were relaxed by a learned potential and then loosely by DFT, which in a few left the potential's cell as it was.", "A label such as K1 counts that element's sites, in the structure's order.", "The formation energy is relative to bcc K, trigonal Se and orthorhombic S₈.", "Our list of phases has no other structure of this formula, so none was compared.", "The gap in r²SCAN+rVV10 is typically 20 to 30% too narrow, by our tests."], "values": {"formation_energy_eV_per_atom": -0.529, "energy_above_hull_meV_per_atom": 103, "cohesive_energy_eV_per_atom": 3.02, "band_gap_eV": 1.46, "gap_is_direct": false, "least_direct_gap_eV": 1.63, "density_g_per_cm3": 2.18, "volume_Å3_per_atom": 30.26, "magnetic_order": "none", "dimensions_of_bonding": 3, "is_polar": true, "nearest_neighbours_Å": {"S–S": 2.01, "Se–S": 2.14, "K–S": 3.21}, "neighbours": {"K1": "7 S at 3.22 to 3.61 Å and 1 Se at 3.53 Å [1 more Se at 4.07 Å]", "K2": "7 S at 3.21 to 3.38 Å [1 more S at 4.05 Å]", "Se": "3 S (1 at 2.14, 1 at 2.29 and 1 at 2.32 Å) and 1 K at 3.53 Å", "S1": "1 S at 2.01 Å and 2 K at 3.22 and 3.31 Å", "S2": "1 Se at 2.14 Å and 4 K (1 at 3.22, 2 at 3.30 and 1 at 3.37 Å)", "S3 and S4": "1 S at 2.01 to 2.03 Å, 1 Se at 2.29 to 2.32 Å (S–S–Se 107 to 110°) and 2 K at 3.29 to 3.61 Å", "S5": "1 S at 2.03 Å and 4 K at 3.21 to 3.32 Å"}, "lowest_mixture_of_other_formulas": [{"formula": "K2S5", "space_group": "P2_12_12_1", "share_of_atoms": 0.875, "formation_energy_eV_per_atom": -0.723, "structure_is_from": "the Materials Project"}, {"formula": "Se", "share_of_atoms": 0.125}], "energy_above_that_mixture_meV_per_atom": 103}, "structure": {"cell": {"a": 6.483, "b": 6.524, "c": 6.843, "alpha": 64.25, "beta": 69.31, "gamma": 87.05}, "sites": [["K", "1a", 0, 0, 0], ["K", "1a", 0.4369, 0.4611, 0.0614], ["Se", "1a", 0.7345, 0.0424, 0.6151], ["S", "1a", 0.2574, 0.9662, 0.5039], ["S", "1a", 0.513, 0.0153, 0.9455], ["S", "1a", 0.5498, 0.8472, 0.4995], ["S", "1a", 0.7318, 0.4205, 0.3788], ["S", "1a", 0.9349, 0.4856, 0.05]], "relaxed_in": "r²SCAN+rVV10", "before_relaxation": {"source": "a calculated one from the Alexandria database", "space_group": "P1", "cell": {"a": 6.626, "b": 6.697, "c": 7.279, "alpha": 68, "beta": 63.69, "gamma": 87.37}, "sites": [["K", "1a", 0, 0, 0], ["K", "1a", 0.4557, 0.4676, 0.0763], ["Se", "1a", 0.7455, 0.0617, 0.6129], ["S", "1a", 0.2798, 0.9887, 0.5036], ["S", "1a", 0.5214, 0.0266, 0.9521], ["S", "1a", 0.551, 0.8526, 0.5189], ["S", "1a", 0.7233, 0.4114, 0.4108], ["S", "1a", 0.9451, 0.4744, 0.0873]]}}, "notes_on_the_results": {"notes": ["DFT reaches this structure both by itself and after a learned potential has taken the relaxation's first steps. No distortion of lower symmetry was looked for, except any that an order of spins or orbitals brings, so the crystal may be unstable against one.", "No moments survive from a start with parallel spins.", "The band gap is indirect, from the zone-boundary point k = (0, 0, 0.5) to a point near k = (0.15, 0.22, 0.25). The least direct gap lies at a point near k = (0.13, 0.27, 0.38). Here k is in the reciprocal axes of the conventional cell."], "on_the_method": {"known_error": "On compounds with a large volume per atom in our tests, it missed measured formation enthalpies by 0.06 eV per atom and volumes by 1.7% on average. Its competing phases and elements may have used any of our builds. Put on one zero, their energies agreed within 0.13 meV per atom in nine of ten, but about one magnetic run in fifty ended in another state."}}, "run_times": {"relaxation_and_ground_state": ["The learned potential PET-MAD, first guess at the structure, which DFT may not use (8 atoms): 16 s on 4 vCPUs (Intel Xeon).", "r²SCAN+rVV10 single point, 2 runs (8 atoms, spin-polarised): 25 s (45 k-points) and 27 s (48 k-points) on 4 vCPUs (Intel Xeon).", "r²SCAN+rVV10 single point (8 atoms, 180 k-points): 12 s on 16 vCPUs (Intel Xeon).", "r²SCAN+rVV10 relaxation, 3 runs (8 atoms): from 6 s (3×3×3 k-mesh, 2 steps) to 36 s (48 k-points, 13 steps) on 16 vCPUs (Intel Xeon), summing to 54 s.", "r²SCAN+rVV10 single point with band energies (8 atoms, 48 k-points, bands at 156 k-points): 10 s on 16 vCPUs (Intel Xeon).", "r²SCAN+rVV10 single point with band energies, 2 runs (8 atoms, 48 k-points): 12 s (bands at 31 k-points) and 15 s (bands at 30 k-points) on 4 vCPUs (Intel Xeon).", "Together these used 27 vCPU-minutes."]}}